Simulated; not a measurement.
{"formula": "SrCo2AsP", "space_group": "I4mm", "property": "magnetic ordering temperature, exchange couplings and magnons", "method": {"name": "r²SCAN linear response, with a classical Monte Carlo", "program": "The DFT code and UppASD 6.0.2"}, "notes": ["The spins are turned slightly, with all the electrons free to relax, and the energy is mapped on E = −Σ J e·e over pairs of unit vectors, so a positive J favours parallel spins.", "The Curie–Weiss temperature is much rougher than an ordering temperature, and can have the wrong sign where couplings compete.", "A coupling's neighbours are the number of such pairs that an atom of its first site has, on average.", "The remaining notes are on the crystal's structure and ground state.", "r²SCAN puts the magnetic metals Cr, Fe and Co too low in energy beside many of their compounds, so one that has been made can seem unstable, most of all where that element is among its competing phases.", "r²SCAN can give a metal moments that are too large, or that the real one lacks, and can choose the wrong order."], "caution": "Some of these results are doubtful; see the notes after them.", "values": {"curie_temperature_K": 110, "mean_field_temperature_K": 130, "curie_weiss_temperature_K": 130, "model_keeps_the_order": true, "magnon_bandwidth_meV": 171, "spin_wave_stiffness_meV_Å2": 614, "exchange_stiffness_pJ_per_m": 3.3, "mean_spins_with_what_they_induce_μB": {"Co": 0.59}, "chief_couplings": [{"pair": "Co–Co", "distance_Å": 2.73, "neighbours": 4, "J_meV": 2.46}, {"pair": "Co–Co", "distance_Å": 3.87, "neighbours": 4, "J_meV": -1.67}, {"pair": "Co–Co", "distance_Å": 5.47, "neighbours": 4, "J_meV": 2.88}, {"pair": "Co–Co", "distance_Å": 6.11, "neighbours": 8, "J_meV": 0.71}, {"pair": "Co–Co", "distance_Å": 6.39, "neighbours": 8, "J_meV": 0.32}, {"pair": "Co–Co", "distance_Å": 7.73, "neighbours": 2, "J_meV": 0.83}, {"pair": "Co–Co", "distance_Å": 7.73, "neighbours": 2, "J_meV": 0.53}, {"pair": "Co–Co", "distance_Å": 8.2, "neighbours": 4, "J_meV": 1.77}]}, "structure": {"cell": {"a": 3.867, "c": 11.555}, "sites": [["Sr", "2a", 0, 0, 0], ["Co", "4b", 0, 0.5, 0.2399], ["As", "2a", 0, 0, 0.3497], ["P", "2a", 0, 0, 0.6516]], "relaxed_in": "r²SCAN", "starting_structure": "a calculated one from the Open Quantum Materials Database"}, "ground_state": {"method": "r²SCAN", "program": "dft", "energy_above_hull_meV_per_atom": 63, "magnetic_order": "ferromagnetic", "kind_of_order_is_decided_in_this_method": false}, "notes_on_the_results": {"notes": ["In this calculation it is a metal.", "All of one atom's couplings add up to: Co +33.6 meV. The model fades them out between 12 and 24 Å, and each sum is of the faded ones, though the chief couplings are given whole.", "In the model this order is stable against every small turn, so no spiral, canting or other order lies lower.", "Moments this small change their size as they turn, which the model leaves out, so the temperatures may be wrong by a factor of two or more.", "The magnons are from linear spin-wave theory without anisotropy. Their stiffness is the geometric mean of three principal values that run from 170 to 1200 meV Å². The higher magnons would be broadened by the electrons' spin flips. The model holds these small moments at a fixed size, so its magnons may be far off.", "The response is on a k-mesh of 1,125 points, with a smearing of 0.1 eV.", "A metal's distant couplings converge slowly. In our test on 142 metals of up to 16 atoms, by the force theorem, a k-mesh 1.5 times as fine, with the couplings faded out by 36 Å, changed the mean-field temperature by a median 1%. It changed those stiffnesses and magnon speeds that we would give as values by a median 3%, and one in ten by over 14%, and it reversed the order's stability against small turns in 9 of the metals.", "The remaining notes are on the crystal's structure and ground state.", "The magnetic order is undecided, since the lowest states are too close to rank with confidence."]}, "run_times": {"this_property": ["r²SCAN single point (5 atoms, 200 k-points, spin-polarised, light settings): 8 s on 4 vCPUs (AMD EPYC).", "r²SCAN single point with exchange couplings (5 atoms, 1,125 k-points, spin-polarised): 13 min on 4 vCPUs (Intel Xeon).", "UppASD, classical Heisenberg Monte Carlo temperature scan with the model's ground state and spin waves (2 spins and 1,328 couplings per cell, supercells of some thousands of spins): 4.3 min on 4 vCPUs (Intel Xeon).", "Together these used 71 vCPU-minutes."]}}